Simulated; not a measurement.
{"material": "amorphous Y₀.₆Dy₀.₄O₁.₂₉N₀.₁₄ on GaN", "family": "amorphous insulators on GaN and silicon carbide", "design": {"channel": "GaN", "host": "Y", "guest": "Dy", "share": 0.4, "nitrogen": 0.1}, "what": "one periodic stack of amorphous Y₀.₆Dy₀.₄O₁.₂₉N₀.₁₄ and GaN(0001), with two interfaces", "formula": "Dy17Ga120Y26H18N127O63", "method": "Quenched from the melt with the learned potential PET-MAD, and partly relaxed in r²SCAN (our DFT code) with the channel's inner planes held. The barriers use this stack's line-up, HSE06 edges for the channel, and dielectric-dependent PBE0 edges for the vibrating glass. The channel is two mirrored halves, whose backs are capped with hydrogen and face each other across a gap.", "check_against_measurements": {"summary": "Barriers for holes were compared with 18 photoemission values from three groups, mostly of simple oxides on GaN. A change of insulator within one group's values was 0.63 eV off, against 1.03 eV for predicting no change, but among the metal oxides alone it was hardly better than predicting no change. Barriers for electrons failed the same check (1.6 eV off, no better than no change), and oxynitrides, the interface's own dipole and the other properties are unchecked.", "properties": {"barrier for holes": {"bar": "missed, with an error in a change of 0.63 eV, where 0.5 was allowed and predicting no change gives 1.03", "least_change_taken_as_resolved": "0.65 eV"}}, "failed": {"barrier for electrons": "an error in a change of 1.63 eV, against a bar of 0.50 and 1.60 for predicting no change"}}, "known_limit": "Against 12 measured cases on GaN and SiC, ten of this method's conduction edges were within about 0.8 eV, as often high as low. MgO's was about 3 eV too low, and that of an oxide of Al and Ti 1.5 eV too high. So a change in the barrier for electrons between insulators was no better than predicting none. Where our DFT code holds a lanthanide's 4f shell in the core, it uses pslibrary's PAW files with an added f projector. That projector was set by agreement with VASP, so a repeat in VASP isn't wholly independent.", "caveats": ["The learned potential treated Dy as Y. DFT has Dy with its 4f shell in the core, so the edges leave out any 4f levels.", "By our own rule, a cell is partly crystallised if its cations' strongest Bragg peak is over half a perfect crystal's. Glassy ones have 0.15 to 0.4 of it, and some lie between.", "The hybrid's gaps of these glasses can miss those of real films by about 2 eV either way. Silica's is 9.9 eV against a measured 8.9 (Afanas'ev and Stesmans, 2000), and MgO's barriers on GaN are 2.3 eV for holes and 0.1 for electrons, against a measured 1.2 and 2.8 (Supardan and colleagues, 2019)."], "quench_ps": 13.8, "partly_crystallised": false, "strongest_bragg_peak_of_the_cations": 0.284, "barriers_ev": {"electrons": 1.606, "holes": -0.674}, "r2scan_gap_at_one_k_point_ev": 1.033, "largest_force_left_ev_angstrom": 0.069, "structure_from_learned_potential": {"lattice_angstrom": [[9.567, 5.524, 0.0], [-9.567, 5.524, 0.0], [0.0, 0.0, 48.119]], "sites_fractional": [["Ga", 0.0096, 0.4984, 0.5873], ["Ga", 0.1707, 0.8467, 0.5843], ["Ga", 0.0005, 0.0014, 0.5828], ["Ga", 0.1684, 0.3247, 0.582], ["Ga", 0.3352, 0.6733, 0.5831], ["Ga", 0.3522, 0.1703, 0.5842], ["Ga", 0.498, 0.5025, 0.583], ["Ga", 0.6668, 0.8283, 0.583], ["Ga", 0.4983, 0.9917, 0.5821], ["Ga", 0.6768, 0.3398, 0.5834], ["Ga", 0.84, 0.6687, 0.5875], ["Ga", 0.8294, 0.1615, 0.5729], ["N", 0.1673, 0.6727, 0.5712], ["N", 0.339, 0.0024, 0.569], ["N", 0.1761, 0.1624, 0.5702], ["N", 0.3289, 0.4993, 0.5701], ["N", 0.5042, 0.8308, 0.5684], ["N", 0.5089, 0.3398, 0.57], ["N", 0.671, 0.6636, 0.5705], ["N", 0.8323, 0.996, 0.5684], ["N", 0.6642, 0.1664, 0.5694], ["N", 0.8449, 0.504, 0.5714], ["N", 0.998, 0.8343, 0.5702], ["N", 0.0012, 0.3286, 0.5698], ["Ga", 0.1665, 0.6679, 0.5303], ["Ga", 0.3328, 0.9999, 0.529], ["Ga", 0.1683, 0.1654, 0.5294], ["Ga", 0.3335, 0.5007, 0.5293], ["Ga", 0.5004, 0.8326, 0.5287], ["Ga", 0.5008, 0.3342, 0.5294], ["Ga", 0.6681, 0.6656, 0.5299], ["Ga", 0.8332, 0.9965, 0.5276], ["Ga", 0.6633, 0.1669, 0.528], ["Ga", 0.8359, 0.502, 0.5305], ["Ga", 0.9991, 0.832, 0.5298], ["Ga", 0.0029, 0.3364, 0.5283], ["N", 0.0, 0.5, 0.5158], ["N", 0.1667, 0.8333, 0.5158], ["N", 0.0, 0.0, 0.5158], ["N", 0.1667, 0.3333, 0.5158], ["N", 0.3333, 0.6667, 0.5158], ["N", 0.3333, 0.1667, 0.5158], ["N", 0.5, 0.5, 0.5158], ["N", 0.6667, 0.8333, 0.5158], ["N", 0.5, 0.0, 0.5158], ["N", 0.6667, 0.3333, 0.5158], ["N", 0.8333, 0.6667, 0.5158], ["N", 0.8333, 0.1667, 0.5158], ["Ga", 0.0, 0.5, 0.4751], ["Ga", 0.1667, 0.8333, 0.4751], ["Ga", 0.0, 0.0, 0.4751], ["Ga", 0.1667, 0.3333, 0.4751], ["Ga", 0.3333, 0.6667, 0.4751], ["Ga", 0.3333, 0.1667, 0.4751], ["Ga", 0.5, 0.5, 0.4751], ["Ga", 0.6667, 0.8333, 0.4751], ["Ga", 0.5, 0.0, 0.4751], ["Ga", 0.6667, 0.3333, 0.4751], ["Ga", 0.8333, 0.6667, 0.4751], ["Ga", 0.8333, 0.1667, 0.4751], ["N", 0.1667, 0.6667, 0.4618], ["N", 0.3333, 1.0, 0.4618], ["N", 0.1667, 0.1667, 0.4618], ["N", 0.3333, 0.5, 0.4618], ["N", 0.5, 0.8333, 0.4618], ["N", 0.5, 0.3333, 0.4618], ["N", 0.6667, 0.6667, 0.4618], ["N", 0.8333, 1.0, 0.4618], ["N", 0.6667, 0.1667, 0.4618], ["N", 0.8333, 0.5, 0.4618], ["N", 0.0, 0.8333, 0.4618], ["N", 1.0, 0.3333, 0.4618], ["Ga", 0.1667, 0.6667, 0.4212], ["Ga", 0.3333, 1.0, 0.4212], ["Ga", 0.1667, 0.1667, 0.4212], ["Ga", 0.3333, 0.5, 0.4212], ["Ga", 0.5, 0.8333, 0.4212], ["Ga", 0.5, 0.3333, 0.4212], ["Ga", 0.6667, 0.6667, 0.4212], ["Ga", 0.8333, 1.0, 0.4212], ["Ga", 0.6667, 0.1667, 0.4212], ["Ga", 0.8333, 0.5, 0.4212], ["Ga", 0.0, 0.8333, 0.4212], ["Ga", 1.0, 0.3333, 0.4212], ["N", 0.0, 0.5, 0.4079], ["N", 0.1667, 0.8333, 0.4079], ["N", 0.0, 0.0, 0.4079], ["N", 0.1667, 0.3333, 0.4079], ["N", 0.3333, 0.6667, 0.4079], ["N", 0.3333, 0.1667, 0.4079], ["N", 0.5, 0.5, 0.4079], ["N", 0.6667, 0.8333, 0.4079], ["N", 0.5, 0.0, 0.4079], ["N", 0.6667, 0.3333, 0.4079], ["N", 0.8333, 0.6667, 0.4079], ["N", 0.8333, 0.1667, 0.4079], ["Ga", 0.0, 0.5, 0.3672], ["Ga", 0.1667, 0.8333, 0.3672], ["Ga", 0.0, 0.0, 0.3672], ["Ga", 0.1667, 0.3333, 0.3672], ["Ga", 0.3333, 0.6667, 0.3672], ["Ga", 0.3333, 0.1667, 0.3672], ["Ga", 0.5, 0.5, 0.3672], ["Ga", 0.6667, 0.8333, 0.3672], ["Ga", 0.5, 0.0, 0.3672], ["Ga", 0.6667, 0.3333, 0.3672], ["Ga", 0.8333, 0.6667, 0.3672], ["Ga", 0.8333, 0.1667, 0.3672], ["N", 0.1667, 0.6667, 0.3539], ["N", 0.3333, 1.0, 0.3539], ["N", 0.1667, 0.1667, 0.3539], ["N", 0.3333, 0.5, 0.3539], ["N", 0.5, 0.8333, 0.3539], ["N", 0.5, 0.3333, 0.3539], ["N", 0.6667, 0.6667, 0.3539], ["N", 0.8333, 1.0, 0.3539], ["N", 0.6667, 0.1667, 0.3539], ["N", 0.8333, 0.5, 0.3539], ["N", 0.0, 0.8333, 0.3539], ["N", 1.0, 0.3333, 0.3539], ["H", 0.3333, 1.0, 0.3327], ["H", 0.1667, 0.1667, 0.3327], ["H", 0.3333, 0.5, 0.3327], ["H", 0.5, 0.8333, 0.3327], ["H", 0.6667, 0.6667, 0.3327], ["H", 0.6667, 0.1667, 0.3327], ["H", 0.8333, 0.5, 0.3327], ["H", 0.0, 0.8333, 0.3327], ["H", 1.0, 0.3333, 0.3327], ["Ga", 0.996, 0.4987, 0.9987], ["Ga", 0.1711, 0.8373, 0.9975], ["Ga", 0.0005, 0.0016, 0.007], ["Ga", 0.1669, 0.3369, 0.9985], ["Ga", 0.3336, 0.668, 0.0067], ["Ga", 0.3328, 0.1694, 0.9992], ["Ga", 0.5073, 0.5065, 0.9988], ["Ga", 0.6674, 0.8356, 0.9977], ["Ga", 0.5017, 0.0053, 0.9987], ["Ga", 0.667, 0.3354, 0.007], ["Ga", 0.8348, 0.6721, 0.9986], ["Ga", 0.8345, 0.1696, 0.9992], ["N", 0.1644, 0.6669, 0.0127], ["N", 0.3344, 0.003, 0.0128], ["N", 0.1671, 0.1713, 0.0135], ["N", 0.3361, 0.501, 0.0131], ["N", 0.5014, 0.8373, 0.0128], ["N", 0.4994, 0.3361, 0.0136], ["N", 0.6702, 0.6729, 0.0132], ["N", 0.8323, 0.0013, 0.0134], ["N", 0.6683, 0.1684, 0.014], ["N", 0.8334, 0.5048, 0.0136], ["N", 0.0045, 0.8354, 0.0133], ["N", 0.0011, 0.336, 0.0131], ["Ga", 0.1648, 0.6669, 0.0542], ["Ga", 0.3333, 0.0001, 0.0532], ["Ga", 0.1683, 0.1688, 0.0545], ["Ga", 0.3338, 0.4987, 0.0543], ["Ga", 0.5021, 0.8355, 0.0542], ["Ga", 0.4985, 0.3337, 0.0546], ["Ga", 0.6673, 0.6677, 0.0534], ["Ga", 0.8315, 0.9999, 0.0544], ["Ga", 0.6668, 0.1654, 0.0547], ["Ga", 0.8349, 0.5022, 0.0546], ["Ga", 0.0007, 0.832, 0.0544], ["Ga", 0.0004, 0.3337, 0.0534], ["N", 0.0, 0.5, 0.0673], ["N", 0.1667, 0.8333, 0.0673], ["N", 0.0, 0.0, 0.0673], ["N", 0.1667, 0.3333, 0.0673], ["N", 0.3333, 0.6667, 0.0673], ["N", 0.3333, 0.1667, 0.0673], ["N", 0.5, 0.5, 0.0673], ["N", 0.6667, 0.8333, 0.0673], ["N", 0.5, 0.0, 0.0673], ["N", 0.6667, 0.3333, 0.0673], ["N", 0.8333, 0.6667, 0.0673], ["N", 0.8333, 0.1667, 0.0673], ["Ga", 0.0, 0.5, 0.1079], ["Ga", 0.1667, 0.8333, 0.1079], ["Ga", 0.0, 0.0, 0.1079], ["Ga", 0.1667, 0.3333, 0.1079], ["Ga", 0.3333, 0.6667, 0.1079], ["Ga", 0.3333, 0.1667, 0.1079], ["Ga", 0.5, 0.5, 0.1079], ["Ga", 0.6667, 0.8333, 0.1079], ["Ga", 0.5, 0.0, 0.1079], ["Ga", 0.6667, 0.3333, 0.1079], ["Ga", 0.8333, 0.6667, 0.1079], ["Ga", 0.8333, 0.1667, 0.1079], ["N", 0.1667, 0.6667, 0.1213], ["N", 0.3333, 1.0, 0.1213], ["N", 0.1667, 0.1667, 0.1213], ["N", 0.3333, 0.5, 0.1213], ["N", 0.5, 0.8333, 0.1213], ["N", 0.5, 0.3333, 0.1213], ["N", 0.6667, 0.6667, 0.1213], ["N", 0.8333, 1.0, 0.1213], ["N", 0.6667, 0.1667, 0.1213], ["N", 0.8333, 0.5, 0.1213], ["N", 0.0, 0.8333, 0.1213], ["N", 1.0, 0.3333, 0.1213], ["Ga", 0.1667, 0.6667, 0.1619], ["Ga", 0.3333, 1.0, 0.1619], ["Ga", 0.1667, 0.1667, 0.1619], ["Ga", 0.3333, 0.5, 0.1619], ["Ga", 0.5, 0.8333, 0.1619], ["Ga", 0.5, 0.3333, 0.1619], ["Ga", 0.6667, 0.6667, 0.1619], ["Ga", 0.8333, 1.0, 0.1619], ["Ga", 0.6667, 0.1667, 0.1619], ["Ga", 0.8333, 0.5, 0.1619], ["Ga", 0.0, 0.8333, 0.1619], ["Ga", 1.0, 0.3333, 0.1619], ["N", 0.0, 0.5, 0.1752], ["N", 0.1667, 0.8333, 0.1752], ["N", 0.0, 0.0, 0.1752], ["N", 0.1667, 0.3333, 0.1752], ["N", 0.3333, 0.6667, 0.1752], ["N", 0.3333, 0.1667, 0.1752], ["N", 0.5, 0.5, 0.1752], ["N", 0.6667, 0.8333, 0.1752], ["N", 0.5, 0.0, 0.1752], ["N", 0.6667, 0.3333, 0.1752], ["N", 0.8333, 0.6667, 0.1752], ["N", 0.8333, 0.1667, 0.1752], ["Ga", 0.0, 0.5, 0.2159], ["Ga", 0.1667, 0.8333, 0.2159], ["Ga", 0.0, 0.0, 0.2159], ["Ga", 0.1667, 0.3333, 0.2159], ["Ga", 0.3333, 0.6667, 0.2159], ["Ga", 0.3333, 0.1667, 0.2159], ["Ga", 0.5, 0.5, 0.2159], ["Ga", 0.6667, 0.8333, 0.2159], ["Ga", 0.5, 0.0, 0.2159], ["Ga", 0.6667, 0.3333, 0.2159], ["Ga", 0.8333, 0.6667, 0.2159], ["Ga", 0.8333, 0.1667, 0.2159], ["N", 0.1667, 0.6667, 0.2292], ["N", 0.3333, 1.0, 0.2292], ["N", 0.1667, 0.1667, 0.2292], ["N", 0.3333, 0.5, 0.2292], ["N", 0.5, 0.8333, 0.2292], ["N", 0.5, 0.3333, 0.2292], ["N", 0.6667, 0.6667, 0.2292], ["N", 0.8333, 1.0, 0.2292], ["N", 0.6667, 0.1667, 0.2292], ["N", 0.8333, 0.5, 0.2292], ["N", 0.0, 0.8333, 0.2292], ["N", 1.0, 0.3333, 0.2292], ["H", 0.3333, 1.0, 0.2504], ["H", 0.1667, 0.1667, 0.2504], ["H", 0.3333, 0.5, 0.2504], ["H", 0.5, 0.8333, 0.2504], ["H", 0.6667, 0.6667, 0.2504], ["H", 0.6667, 0.1667, 0.2504], ["H", 0.8333, 0.5, 0.2504], ["H", 0.0, 0.8333, 0.2504], ["H", 1.0, 0.3333, 0.2504], ["N", 0.8462, 0.6695, 0.6282], ["Y", 0.9498, 0.7353, 0.8641], ["O", 0.1333, 0.0536, 0.7368], ["O", 0.8293, 0.5909, 0.8292], ["Y", 0.2148, 0.013, 0.8178], ["O", 0.0767, 0.6238, 0.8576], ["Y", 0.2276, 0.6776, 0.8222], ["O", 0.6461, 0.985, 0.855], ["O", 0.6321, 0.5372, 0.6856], ["O", 0.3526, 0.1802, 0.8479], ["O", 0.5236, 0.5155, 0.9616], ["O", 0.9825, 0.0286, 0.6204], ["Y", 0.9979, 0.3326, 0.9365], ["O", 0.566, 0.0731, 0.7489], ["O", 0.4944, 0.9585, 0.6835], ["Dy", 0.4755, 0.1077, 0.7135], ["Y", 0.7266, 0.4491, 0.7146], ["O", 0.0555, 0.9879, 0.6763], ["Dy", 0.3548, 0.365, 0.9341], ["Dy", 0.5664, 0.1485, 0.6448], ["O", 0.4919, 0.9724, 0.6194], ["O", 0.7344, 0.0958, 0.6483], ["O", 0.3416, 0.6532, 0.8637], ["Y", 0.5362, 0.1076, 0.8576], ["O", 0.8574, 0.1655, 0.9066], ["Dy", 0.6439, 0.4933, 0.6417], ["O", 0.3919, 0.1812, 0.6228], ["Y", 0.3021, 0.7298, 0.7061], ["Y", 0.1927, 0.1212, 0.641], ["O", 0.4685, 0.9677, 0.9039], ["N", 0.4845, 0.4447, 0.7859], ["O", 0.4116, 0.2292, 0.9079], ["O", 0.7886, 0.7893, 0.7698], ["Y", 0.8411, 0.3954, 0.8375], ["O", 0.6781, 0.8258, 0.6207], ["Dy", 0.2785, 0.7938, 0.885], ["O", 0.6684, 0.8467, 0.9602], ["O", 0.7023, 0.809, 0.8301], ["Y", 0.3475, 0.8914, 0.7676], ["N", 0.6645, 0.1946, 0.8167], ["O", 0.0133, 0.4826, 0.8024], ["O", 0.6688, 0.2545, 0.6892], ["Y", 0.3664, 0.5801, 0.768], ["O", 0.2489, 0.3653, 0.7348], ["Dy", 0.3526, 0.0276, 0.9363], ["O", 0.1623, 0.883, 0.6216], ["Y", 0.369, 0.3718, 0.8242], ["O", 0.1798, 0.2907, 0.8981], ["Y", 0.0948, 0.1825, 0.7057], ["Y", 0.9451, 0.2545, 0.6377], ["Dy", 0.5662, 0.7233, 0.8675], ["O", 0.1745, 0.348, 0.9607], ["O", 0.8676, 0.0203, 0.7265], ["O", 0.4416, 0.793, 0.7939], ["Y", 0.8558, 0.0519, 0.8711], ["O", 0.853, 0.6909, 0.9614], ["O", 0.8771, 0.6927, 0.7209], ["Dy", 0.728, 0.7772, 0.7233], ["O", 0.7964, 0.429, 0.7555], ["O", 0.5091, 0.5507, 0.906], ["Y", 0.0097, 0.6006, 0.7682], ["O", 0.9648, 0.2392, 0.6815], ["O", 0.5502, 0.5272, 0.8482], ["O", 0.1797, 0.8359, 0.9598], ["O", 0.1085, 0.5437, 0.9108], ["O", 0.2565, 0.4856, 0.8133], ["Dy", 0.6573, 0.971, 0.8093], ["Dy", 0.6909, 0.6924, 0.9326], ["O", 0.8306, 0.1677, 0.962], ["Y", 0.421, 0.469, 0.7035], ["O", 0.5037, 0.6591, 0.7315], ["O", 0.3747, 0.6179, 0.6775], ["O", 0.2882, 0.9147, 0.7243], ["Y", 0.0576, 0.6801, 0.6413], ["O", 0.3286, 0.1818, 0.9619], ["Dy", 0.3125, 0.2393, 0.7612], ["O", 0.7139, 0.8646, 0.9007], ["Dy", 0.2853, 0.4925, 0.6404], ["O", 0.0299, 0.9713, 0.8572], ["Dy", 0.2118, 0.1138, 0.8836], ["N", 0.1586, 0.1706, 0.7977], ["O", 0.3533, 0.688, 0.621], ["Dy", 0.6891, 0.6371, 0.8059], ["N", 0.2206, 0.6547, 0.7502], ["Y", 0.8495, 0.8606, 0.6476], ["O", 0.7095, 0.8646, 0.681], ["O", 0.6894, 0.34, 0.6221], ["Dy", 0.6708, 0.0078, 0.9313], ["Dy", 0.9548, 0.004, 0.7682], ["O", 0.2705, 0.2972, 0.6742], ["O", 0.1561, 0.2907, 0.6205], ["Y", 0.0395, 0.2914, 0.8059], ["Y", 0.6103, 0.4428, 0.8844], ["O", 0.3167, 0.9024, 0.8451], ["O", 0.5152, 0.0238, 0.9614], ["N", 0.8198, 0.6304, 0.9008], ["N", 0.0424, 0.4811, 0.6257], ["Y", 0.1507, 0.4524, 0.8756], ["O", 0.4758, 0.4997, 0.6214], ["O", 0.1642, 0.8938, 0.9031], ["O", 0.9775, 0.285, 0.8492], ["O", 0.6929, 0.3123, 0.8717], ["Y", 0.6113, 0.2528, 0.7777], ["Y", 0.5295, 0.8365, 0.6482], ["Y", 0.7501, 0.0808, 0.6941], ["O", 0.3751, 0.0974, 0.7838], ["O", 0.8598, 0.1007, 0.7903], ["O", 0.1504, 0.8029, 0.7941], ["Y", 0.0805, 0.8615, 0.7087], ["Dy", 0.9994, 0.6656, 0.9336], ["O", 0.4982, 0.3111, 0.7278], ["O", 0.1226, 0.7147, 0.684], ["O", 0.9715, 0.4901, 0.9615]]}, "structure_after_r2scan": {"lattice_angstrom": [[9.567, 5.524, 0.0], [-9.567, 5.524, 0.0], [0.0, 0.0, 48.119]], "sites_fractional": [["Ga", 0.0068, 0.4968, 0.5872], ["Ga", 0.1679, 0.8432, 0.5844], ["Ga", 0.997, 0.9978, 0.5829], ["Ga", 0.1642, 0.3219, 0.5822], ["Ga", 0.3328, 0.6709, 0.5829], ["Ga", 0.348, 0.1677, 0.5845], ["Ga", 0.4953, 0.4999, 0.5835], ["Ga", 0.6638, 0.8265, 0.5832], ["Ga", 0.4954, 0.9899, 0.5824], ["Ga", 0.6733, 0.3373, 0.5838], ["Ga", 0.8353, 0.6656, 0.5877], ["Ga", 0.8275, 0.1599, 0.5735], ["N", 0.1654, 0.6706, 0.5709], ["N", 0.3361, 0.0004, 0.5691], ["N", 0.1726, 0.16, 0.5703], ["N", 0.3266, 0.4966, 0.5702], ["N", 0.5019, 0.8297, 0.5685], ["N", 0.5056, 0.3371, 0.5702], ["N", 0.6673, 0.6617, 0.5705], ["N", 0.8299, 0.9943, 0.5685], ["N", 0.6621, 0.1645, 0.5696], ["N", 0.8411, 0.5015, 0.5714], ["N", 0.9951, 0.8314, 0.5702], ["N", 0.9988, 0.3273, 0.5696], ["Ga", 0.1662, 0.6678, 0.5303], ["Ga", 0.3325, 0.9997, 0.5292], ["Ga", 0.1682, 0.1652, 0.5296], ["Ga", 0.3332, 0.5004, 0.5295], ["Ga", 0.5003, 0.8326, 0.5288], ["Ga", 0.5004, 0.334, 0.5297], ["Ga", 0.6677, 0.6654, 0.5301], ["Ga", 0.8329, 0.9964, 0.5279], ["Ga", 0.6631, 0.1667, 0.5283], ["Ga", 0.8354, 0.5018, 0.5307], ["Ga", 0.9987, 0.8316, 0.53], ["Ga", 0.0024, 0.3361, 0.5285], ["N", 0.0, 0.5, 0.5158], ["N", 0.1667, 0.8333, 0.5158], ["N", 0.0, 0.0, 0.5158], ["N", 0.1667, 0.3333, 0.5158], ["N", 0.3333, 0.6667, 0.5158], ["N", 0.3333, 0.1667, 0.5158], ["N", 0.5, 0.5, 0.5158], ["N", 0.6667, 0.8333, 0.5158], ["N", 0.5, 0.0, 0.5158], ["N", 0.6667, 0.3333, 0.5158], ["N", 0.8333, 0.6667, 0.5158], ["N", 0.8333, 0.1667, 0.5158], ["Ga", 0.0, 0.5, 0.4751], ["Ga", 0.1667, 0.8333, 0.4751], ["Ga", 0.0, 0.0, 0.4751], ["Ga", 0.1667, 0.3333, 0.4751], ["Ga", 0.3333, 0.6667, 0.4751], ["Ga", 0.3333, 0.1667, 0.4751], ["Ga", 0.5, 0.5, 0.4751], ["Ga", 0.6667, 0.8333, 0.4751], ["Ga", 0.5, 0.0, 0.4751], ["Ga", 0.6667, 0.3333, 0.4751], ["Ga", 0.8333, 0.6667, 0.4751], ["Ga", 0.8333, 0.1667, 0.4751], ["N", 0.1667, 0.6667, 0.4618], ["N", 0.3333, 1.0, 0.4618], ["N", 0.1667, 0.1667, 0.4618], ["N", 0.3333, 0.5, 0.4618], ["N", 0.5, 0.8333, 0.4618], ["N", 0.5, 0.3333, 0.4618], ["N", 0.6667, 0.6667, 0.4618], ["N", 0.8333, 1.0, 0.4618], ["N", 0.6667, 0.1667, 0.4618], ["N", 0.8333, 0.5, 0.4618], ["N", 0.0, 0.8333, 0.4618], ["N", 1.0, 0.3333, 0.4618], ["Ga", 0.1667, 0.6667, 0.4212], ["Ga", 0.3333, 1.0, 0.4212], ["Ga", 0.1667, 0.1667, 0.4212], ["Ga", 0.3333, 0.5, 0.4212], ["Ga", 0.5, 0.8333, 0.4212], ["Ga", 0.5, 0.3333, 0.4212], ["Ga", 0.6667, 0.6667, 0.4212], ["Ga", 0.8333, 1.0, 0.4212], ["Ga", 0.6667, 0.1667, 0.4212], ["Ga", 0.8333, 0.5, 0.4212], ["Ga", 0.0, 0.8333, 0.4212], ["Ga", 1.0, 0.3333, 0.4212], ["N", 0.0, 0.5, 0.4079], ["N", 0.1667, 0.8333, 0.4079], ["N", 0.0, 0.0, 0.4079], ["N", 0.1667, 0.3333, 0.4079], ["N", 0.3333, 0.6667, 0.4079], ["N", 0.3333, 0.1667, 0.4079], ["N", 0.5, 0.5, 0.4079], ["N", 0.6667, 0.8333, 0.4079], ["N", 0.5, 0.0, 0.4079], ["N", 0.6667, 0.3333, 0.4079], ["N", 0.8333, 0.6667, 0.4079], ["N", 0.8333, 0.1667, 0.4079], ["Ga", 0.0, 0.5, 0.3672], ["Ga", 0.1667, 0.8333, 0.3672], ["Ga", 0.0, 0.0, 0.3672], ["Ga", 0.1667, 0.3333, 0.3672], ["Ga", 0.3333, 0.6667, 0.3672], ["Ga", 0.3333, 0.1667, 0.3672], ["Ga", 0.5, 0.5, 0.3672], ["Ga", 0.6667, 0.8333, 0.3672], ["Ga", 0.5, 0.0, 0.3672], ["Ga", 0.6667, 0.3333, 0.3672], ["Ga", 0.8333, 0.6667, 0.3672], ["Ga", 0.8333, 0.1667, 0.3672], ["N", 0.1667, 0.6667, 0.3539], ["N", 0.3333, 1.0, 0.3539], ["N", 0.1667, 0.1667, 0.3539], ["N", 0.3333, 0.5, 0.3539], ["N", 0.5, 0.8333, 0.3539], ["N", 0.5, 0.3333, 0.3539], ["N", 0.6667, 0.6667, 0.3539], ["N", 0.8333, 1.0, 0.3539], ["N", 0.6667, 0.1667, 0.3539], ["N", 0.8333, 0.5, 0.3539], ["N", 0.0, 0.8333, 0.3539], ["N", 1.0, 0.3333, 0.3539], ["H", 0.3333, 1.0, 0.3327], ["H", 0.1667, 0.1667, 0.3327], ["H", 0.3333, 0.5, 0.3327], ["H", 0.5, 0.8333, 0.3327], ["H", 0.6667, 0.6667, 0.3327], ["H", 0.6667, 0.1667, 0.3327], ["H", 0.8333, 0.5, 0.3327], ["H", 0.0, 0.8333, 0.3327], ["H", 1.0, 0.3333, 0.3327], ["Ga", 0.995, 0.4975, 0.9981], ["Ga", 0.1695, 0.8365, 0.9977], ["Ga", 0.0002, 0.0014, 0.0064], ["Ga", 0.1668, 0.3363, 0.9978], ["Ga", 0.3333, 0.668, 0.006], ["Ga", 0.3327, 0.1689, 0.9991], ["Ga", 0.5061, 0.5058, 0.998], ["Ga", 0.6664, 0.8349, 0.9973], ["Ga", 0.5006, 0.0052, 0.9982], ["Ga", 0.6671, 0.3354, 0.0062], ["Ga", 0.8331, 0.6715, 0.9984], ["Ga", 0.8342, 0.169, 0.9986], ["N", 0.1639, 0.666, 0.0126], ["N", 0.3337, 0.0022, 0.013], ["N", 0.1666, 0.1708, 0.0134], ["N", 0.3356, 0.501, 0.0129], ["N", 0.5007, 0.8374, 0.0127], ["N", 0.4999, 0.3362, 0.0134], ["N", 0.6685, 0.672, 0.0131], ["N", 0.8318, 0.0006, 0.0132], ["N", 0.668, 0.1684, 0.0137], ["N", 0.8333, 0.5047, 0.0135], ["N", 0.0032, 0.8352, 0.0133], ["N", 0.001, 0.3353, 0.0129], ["Ga", 0.1647, 0.6665, 0.0538], ["Ga", 0.3334, 0.0001, 0.0531], ["Ga", 0.168, 0.1688, 0.0542], ["Ga", 0.3337, 0.4985, 0.0538], ["Ga", 0.5019, 0.8355, 0.0538], ["Ga", 0.4987, 0.3338, 0.0541], ["Ga", 0.667, 0.6676, 0.0531], ["Ga", 0.8314, 0.9998, 0.054], ["Ga", 0.6668, 0.1655, 0.0542], ["Ga", 0.8348, 0.5021, 0.0541], ["Ga", 0.0005, 0.8321, 0.0541], ["Ga", 0.0004, 0.3336, 0.053], ["N", 0.0, 0.5, 0.0673], ["N", 0.1667, 0.8333, 0.0673], ["N", 0.0, 0.0, 0.0673], ["N", 0.1667, 0.3333, 0.0673], ["N", 0.3333, 0.6667, 0.0673], ["N", 0.3333, 0.1667, 0.0673], ["N", 0.5, 0.5, 0.0673], ["N", 0.6667, 0.8333, 0.0673], ["N", 0.5, 0.0, 0.0673], ["N", 0.6667, 0.3333, 0.0673], ["N", 0.8333, 0.6667, 0.0673], ["N", 0.8333, 0.1667, 0.0673], ["Ga", 0.0, 0.5, 0.1079], ["Ga", 0.1667, 0.8333, 0.1079], ["Ga", 0.0, 0.0, 0.1079], ["Ga", 0.1667, 0.3333, 0.1079], ["Ga", 0.3333, 0.6667, 0.1079], ["Ga", 0.3333, 0.1667, 0.1079], ["Ga", 0.5, 0.5, 0.1079], ["Ga", 0.6667, 0.8333, 0.1079], ["Ga", 0.5, 0.0, 0.1079], ["Ga", 0.6667, 0.3333, 0.1079], ["Ga", 0.8333, 0.6667, 0.1079], ["Ga", 0.8333, 0.1667, 0.1079], ["N", 0.1667, 0.6667, 0.1213], ["N", 0.3333, 1.0, 0.1213], ["N", 0.1667, 0.1667, 0.1213], ["N", 0.3333, 0.5, 0.1213], ["N", 0.5, 0.8333, 0.1213], ["N", 0.5, 0.3333, 0.1213], ["N", 0.6667, 0.6667, 0.1213], ["N", 0.8333, 1.0, 0.1213], ["N", 0.6667, 0.1667, 0.1213], ["N", 0.8333, 0.5, 0.1213], ["N", 0.0, 0.8333, 0.1213], ["N", 1.0, 0.3333, 0.1213], ["Ga", 0.1667, 0.6667, 0.1619], ["Ga", 0.3333, 1.0, 0.1619], ["Ga", 0.1667, 0.1667, 0.1619], ["Ga", 0.3333, 0.5, 0.1619], ["Ga", 0.5, 0.8333, 0.1619], ["Ga", 0.5, 0.3333, 0.1619], ["Ga", 0.6667, 0.6667, 0.1619], ["Ga", 0.8333, 1.0, 0.1619], ["Ga", 0.6667, 0.1667, 0.1619], ["Ga", 0.8333, 0.5, 0.1619], ["Ga", 0.0, 0.8333, 0.1619], ["Ga", 1.0, 0.3333, 0.1619], ["N", 0.0, 0.5, 0.1752], ["N", 0.1667, 0.8333, 0.1752], ["N", 0.0, 0.0, 0.1752], ["N", 0.1667, 0.3333, 0.1752], ["N", 0.3333, 0.6667, 0.1752], ["N", 0.3333, 0.1667, 0.1752], ["N", 0.5, 0.5, 0.1752], ["N", 0.6667, 0.8333, 0.1752], ["N", 0.5, 0.0, 0.1752], ["N", 0.6667, 0.3333, 0.1752], ["N", 0.8333, 0.6667, 0.1752], ["N", 0.8333, 0.1667, 0.1752], ["Ga", 0.0, 0.5, 0.2159], ["Ga", 0.1667, 0.8333, 0.2159], ["Ga", 0.0, 0.0, 0.2159], ["Ga", 0.1667, 0.3333, 0.2159], ["Ga", 0.3333, 0.6667, 0.2159], ["Ga", 0.3333, 0.1667, 0.2159], ["Ga", 0.5, 0.5, 0.2159], ["Ga", 0.6667, 0.8333, 0.2159], ["Ga", 0.5, 0.0, 0.2159], ["Ga", 0.6667, 0.3333, 0.2159], ["Ga", 0.8333, 0.6667, 0.2159], ["Ga", 0.8333, 0.1667, 0.2159], ["N", 0.1667, 0.6667, 0.2292], ["N", 0.3333, 1.0, 0.2292], ["N", 0.1667, 0.1667, 0.2292], ["N", 0.3333, 0.5, 0.2292], ["N", 0.5, 0.8333, 0.2292], ["N", 0.5, 0.3333, 0.2292], ["N", 0.6667, 0.6667, 0.2292], ["N", 0.8333, 1.0, 0.2292], ["N", 0.6667, 0.1667, 0.2292], ["N", 0.8333, 0.5, 0.2292], ["N", 0.0, 0.8333, 0.2292], ["N", 1.0, 0.3333, 0.2292], ["H", 0.3333, 1.0, 0.2504], ["H", 0.1667, 0.1667, 0.2504], ["H", 0.3333, 0.5, 0.2504], ["H", 0.5, 0.8333, 0.2504], ["H", 0.6667, 0.6667, 0.2504], ["H", 0.6667, 0.1667, 0.2504], ["H", 0.8333, 0.5, 0.2504], ["H", 0.0, 0.8333, 0.2504], ["H", 1.0, 0.3333, 0.2504], ["N", 0.8357, 0.6632, 0.6282], ["Y", 0.9522, 0.7392, 0.8662], ["O", 0.1166, 0.045, 0.7373], ["O", 0.7891, 0.5728, 0.8378], ["Y", 0.1949, 0.0089, 0.8179], ["O", 0.0569, 0.6067, 0.8574], ["Y", 0.206, 0.671, 0.8219], ["O", 0.625, 0.9778, 0.8553], ["O", 0.6216, 0.5387, 0.6867], ["O", 0.3302, 0.1763, 0.8478], ["O", 0.519, 0.5119, 0.961], ["O", 0.9753, 0.0204, 0.6204], ["Y", 0.9962, 0.3283, 0.9357], ["O", 0.5488, 0.0701, 0.7502], ["O", 0.4884, 0.9609, 0.6831], ["Dy", 0.4649, 0.1053, 0.7142], ["Y", 0.71, 0.444, 0.7157], ["O", 0.0454, 0.9814, 0.6765], ["Dy", 0.3529, 0.3585, 0.9326], ["Dy", 0.5545, 0.1425, 0.6458], ["O", 0.4846, 0.969, 0.6195], ["O", 0.7259, 0.0941, 0.6478], ["O", 0.3243, 0.6466, 0.8627], ["Y", 0.5163, 0.1039, 0.8586], ["O", 0.8503, 0.1613, 0.9062], ["Dy", 0.6367, 0.4864, 0.6431], ["O", 0.3809, 0.1752, 0.623], ["Y", 0.2876, 0.722, 0.7067], ["Y", 0.1826, 0.1186, 0.6415], ["O", 0.4543, 0.956, 0.9043], ["N", 0.4693, 0.4349, 0.7866], ["O", 0.382, 0.2012, 0.9083], ["O", 0.7687, 0.7784, 0.7699], ["Y", 0.8274, 0.3882, 0.839], ["O", 0.671, 0.824, 0.6208], ["Dy", 0.2656, 0.7842, 0.8857], ["O", 0.6624, 0.8439, 0.96], ["O", 0.6849, 0.8093, 0.8294], ["Y", 0.3285, 0.8879, 0.7676], ["N", 0.6452, 0.1903, 0.8178], ["O", 0.9897, 0.4796, 0.8025], ["O", 0.6578, 0.2544, 0.6893], ["Y", 0.3509, 0.5794, 0.7685], ["O", 0.2314, 0.3564, 0.7341], ["Dy", 0.3415, 0.0195, 0.936], ["O", 0.1559, 0.8748, 0.6215], ["Y", 0.3467, 0.3675, 0.8241], ["O", 0.1715, 0.292, 0.8985], ["Y", 0.0817, 0.1751, 0.7063], ["Y", 0.9363, 0.2537, 0.6387], ["Dy", 0.5496, 0.7268, 0.8669], ["O", 0.174, 0.3463, 0.9602], ["O", 0.8507, 0.0102, 0.7266], ["O", 0.422, 0.7897, 0.7937], ["Y", 0.8397, 0.0453, 0.87], ["O", 0.8479, 0.6906, 0.9614], ["O", 0.8656, 0.686, 0.7217], ["Dy", 0.7122, 0.7668, 0.7236], ["O", 0.7755, 0.4244, 0.7567], ["O", 0.5081, 0.5425, 0.9048], ["Y", 0.9915, 0.5959, 0.7674], ["O", 0.9522, 0.2312, 0.6819], ["O", 0.525, 0.534, 0.8461], ["O", 0.1734, 0.8326, 0.9603], ["O", 0.1051, 0.5456, 0.9108], ["O", 0.2356, 0.481, 0.8112], ["Dy", 0.6366, 0.968, 0.8093], ["Dy", 0.6838, 0.6886, 0.9318], ["O", 0.8304, 0.1634, 0.9616], ["Y", 0.4063, 0.4631, 0.7039], ["O", 0.4866, 0.6535, 0.7313], ["O", 0.3619, 0.6138, 0.6774], ["O", 0.2781, 0.9098, 0.7236], ["Y", 0.0485, 0.6756, 0.6418], ["O", 0.3263, 0.1791, 0.9622], ["Dy", 0.2943, 0.2338, 0.7617], ["O", 0.6993, 0.8604, 0.9006], ["Dy", 0.2793, 0.4885, 0.6403], ["O", 0.0092, 0.9659, 0.8577], ["Dy", 0.1929, 0.109, 0.8838], ["N", 0.139, 0.1666, 0.7975], ["O", 0.3501, 0.683, 0.6205], ["Dy", 0.6697, 0.6296, 0.8078], ["N", 0.2025, 0.6478, 0.75], ["Y", 0.8395, 0.8554, 0.6481], ["O", 0.6977, 0.86, 0.6808], ["O", 0.6798, 0.3333, 0.6223], ["Dy", 0.6643, 0.0046, 0.9309], ["Dy", 0.9342, 0.9938, 0.7684], ["O", 0.2576, 0.292, 0.6742], ["O", 0.146, 0.286, 0.6203], ["Y", 0.0183, 0.2863, 0.8046], ["Y", 0.6272, 0.4685, 0.8788], ["O", 0.2887, 0.8926, 0.8461], ["O", 0.511, 0.0241, 0.961], ["N", 0.819, 0.635, 0.9015], ["N", 0.036, 0.4791, 0.6255], ["Y", 0.1351, 0.4482, 0.875], ["O", 0.4715, 0.4942, 0.6218], ["O", 0.1419, 0.8743, 0.903], ["O", 0.9621, 0.2772, 0.8485], ["O", 0.675, 0.3052, 0.8729], ["Y", 0.5904, 0.2504, 0.7793], ["Y", 0.5207, 0.8329, 0.6486], ["Y", 0.7377, 0.0732, 0.6943], ["O", 0.3539, 0.0902, 0.7839], ["O", 0.8399, 0.0921, 0.7901], ["O", 0.1269, 0.7957, 0.7937], ["Y", 0.0688, 0.856, 0.7094], ["Dy", 0.9939, 0.6648, 0.9336], ["O", 0.4813, 0.3068, 0.7274], ["O", 0.11, 0.7087, 0.6844], ["O", 0.9669, 0.485, 0.9612]]}, "definitions": "The barrier for holes is the channel's valence edge less the insulator's, and that for electrons is the insulator's conduction edge less the channel's. By our own rule, the glass's valence edge passes over one filled level for every 20 anions, which in oxides usually puts it 0.2 to 0.7 eV under the highest, and with nitrogen can put it further. Its conduction edge passes over up to as many empty levels that are spread over fewer than ten atoms.", "run_times": ["r²SCAN and HSE06 on the channel's crystal in our DFT code (4 atoms): 11 s on 16 vCPUs (Intel Xeon).", "melt, quench and vibrations of the glass with PET-MAD, 6 runs (97 atoms): 1,072 to 1,913 s each on 4 vCPUs (AMD EPYC, Intel Xeon).", "r²SCAN relaxation of the glass in our DFT code, 6 runs (97 atoms): 138 to 640 s each on 16 vCPUs (AMD EPYC, Intel Xeon).", "levels of the glass in our DFT code, once with HSE06 and twice with dielectric-dependent PBE0, 6 runs (97 atoms): 222 to 451 s each on 16 vCPUs (AMD EPYC, Intel Xeon).", "melt and quench of the insulator on the channel with PET-MAD, 10 runs (281 atoms): 1,366 to 1,872 s each on 16 vCPUs (AMD EPYC, Intel Xeon).", "r²SCAN relaxation of the stack in our DFT code, 10 runs (371 atoms): 379 to 1,293 s each on 16 vCPUs (AMD EPYC, Intel Xeon)."]}